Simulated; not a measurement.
{"defect": "interstitial H", "place": "0.1 Å into the Al₀.₅Ga₀.₅N from interface 2, the N face, (000-1), of GaN against Al₀.₅Ga₀.₅N", "stack": "Al₀.₅Ga₀.₅N on GaN(0001)", "series": ["interstitial H in a stack of Al₀.₅Ga₀.₅N on GaN(0001), by its depth at interface 2, the N face, (000-1), of GaN against Al₀.₅Ga₀.₅N"], "model": "The clean cell has 320 atoms and is 12.7 × 11.0 Å in the plane. It repeats 13 Å of GaN and 13 Å of Al₀.₅Ga₀.₅N, with no vacuum. The cell is a coherent (0001) superlattice of 13 Å of GaN and 13 Å of Al₀.₅Ga₀.₅N, with GaN's r²SCAN lattice constant in the plane (a = 3.184 Å). The Al₀.₅Ga₀.₅N is stretched by 1.3%. An alloy is ordered, so that each site's four neighbours have their sublattice's mean composition, and its band edges differ somewhat from a random one's. The stack has no carriers to screen its interfaces' polarisation charges, so each layer has a field, and there is no electron gas. It was built from the ideal lattices, and r²SCAN relaxed its atoms and its period.", "method": "Plane-wave PAW DFT in our DFT code, with waves that fade out about a cutoff of 510 eV and end at 561, the one k-point (¼, ¼, ¼) and 0.01 eV of Gaussian smearing. The meta-GGA r²SCAN and the screened hybrid HSE06 each relaxed all the atoms, at a fixed lattice. The learned potential PET-MAD, which knows no charge, relaxed 74 starts near this site and proposed 32 forms. Rough neutral single points, and then the relaxed states' orbitals, suggested which charges could be stable with the Fermi level between about -0.3 and 3.8 eV on HSE06's scale below. No charge past ±4 was tried, nor past ±2 in a cell that differs from the clean one only by an O atom or an added H. r²SCAN relaxed the likeliest forms, and some that were built by rule, with the charge +1, 0 or −1. In each charge that it held, it also relaxed any new form among the lowest two that another learned potential found from those forms and 32 or more distortions. That search had two rounds, whose starts and forms are counted together, repeats included. The second had more and other distortions, and handed up to twice as many forms to r²SCAN. HSE06 relaxed the lowest of them and further starts, with the charge +1, 0 or −1. Each charge's lowest state was then solved again, in every functional, with a free spin and a search for lower electronic states. A charge counts only if it stays at the defect. Its periodic images are removed by this study's own solution of Komsa and Pasquarello's model, with a Gaussian charge and a fitted dipole between layers of calculated permittivity, lined up at the far atoms. As a check, HSE06 relaxed each state again in a cell of twice the area, without that search. A layer's band edges are calculated apart, in the same functional on a k-mesh, and lined up by the potential at its inner atoms. They are the bulk material's, and lack a thin layer's confinement, though a monolayer's are those of the lone sheet. A crystal's have r²SCAN's shift from spin–orbit coupling, which nothing else has, and a glass's lie in the tails of its bands. No energy has vibrations or temperature.", "known_errors": "Against 10 measured levels of dangling bonds at Si and SiC under SiO₂, HSE06 was 0.58 eV off on average (28% of the gap). That failed our check, as it did no better between like cases than predicting no change. On Si its +1/0 levels were on average 0.31 eV too low (28%), and its 0/−1 levels 0.13 eV too high (12%). On SiC those of a C adatom over a second-layer C, which may not be the measured centre, were 2.01 eV too high (62%). Against 46 measured levels of main-group defects in bulk crystals, placed in the middle of such stacks' channels, HSE06 gave a value for 43, and was 0.13 eV off on average (7% of the gap). That missed our marks, but beat predicting no change between like cases. Against 24 measured levels of transition metals placed likewise, HSE06 was 0.18 eV off on average (13% of the gap). That passed our check. Against 7 measured valence offsets of heterojunctions, HSE06 was 0.12 eV off on average (23% of their size). That missed our marks, but beat predicting no change between like cases. HSE06's isotropic hyperfine couplings were a median of 22% from 9 measured ones. That missed our marks, but beat predicting no change between like cases. A 4×4 k-mesh moved r²SCAN's formation energies of seven defects by up to 0.03 eV (about 1%) in a stack on Si that is 12 Å wide, and a Si vacancy's by 0.18 eV (about 5%) in one of 11 Å. The search for forms had one round unless the method says two, and it can miss a lower one, above all in a glass. After one round, a harder search put some charge over 0.1 eV lower in r²SCAN in 18 of 70 random defects, by 0.55 eV on average (19% of those formation energies) and up to 1.3. After two, a third round did so in 8 of 50 others, by 0.47 eV on average (23% of those formation energies) and up to 1.0. A state with fewer than two unpaired electrons had our DFT code's light search for lower electronic states, and its standard one lowered none of 180 such states. In 139 defects, VASP's r²SCAN levels on the same structures differed by 0.02 eV on average (0.8% of the first layer's HSE06 gap).", "notes": ["At a level outside the gap of GaN, one of the two charges would in time give its carrier to those bands. It stays at the defect here, since this thin cell's gap is wider or its own atoms hold it."], "conventions": "Edges, levels and orbitals count from each functional's own valence edge of GaN, where that layer comes nearest to the defect. A formation energy has the Fermi level there, and exchanges atoms with H₂ molecules. Atoms keep their numbers in the clean stack. The near atoms' places count from the defect's centre, with z across the layers. Each is at its periodic image nearest that, so a bond may cross the cell's edge. An IAO charge is an atom's charge in our DFT code's intrinsic atomic orbitals. A distortion includes any shift of whole layers against each other, which so small a cell can exaggerate.", "band_edges_eV": {"HSE06": {"GaN": {"valence": 0.0, "conduction": 3.21}, "Al₀.₅Ga₀.₅N": {"valence": -0.34, "conduction": 3.8}}, "HISS": {"GaN": {"valence": 0.0, "conduction": 4.06}, "Al₀.₅Ga₀.₅N": {"valence": -0.39, "conduction": 4.67}}, "TASK": {"GaN": {"valence": 0.0, "conduction": 3.11}, "Al₀.₅Ga₀.₅N": {"valence": -0.36, "conduction": 3.81}}, "r²SCAN": {"GaN": {"valence": 0.0, "conduction": 2.36}, "Al₀.₅Ga₀.₅N": {"valence": -0.34, "conduction": 3.02}}, "G₀W₀ from HSE06, in the bulk crystal, on HSE06's scale, with no like correction to the defect's levels": {"known_error": "G₀W₀'s edges aren't shown to be better than the hybrids'. It has no vertex terms or vibrations, its gap of Si is 1.41 eV, or 26% over the 1.12 measured at room temperature, and a start from r²SCAN made seven crystals' gaps 6 to 15% narrower.", "GaN": {"valence": -0.8, "conduction": 3.11}, "Al₀.₅Ga₀.₅N": {"valence": -1.21, "conduction": 3.78}}}, "lowest held charges as the Fermi level rises through the gap of GaN": {"HSE06": ["+1", "−1"], "HISS": ["+1", "−1"], "TASK": ["+1", "−1"], "r²SCAN": ["+1", "−1"]}, "charge_transition_levels": [{"charges": "+1/0", "eV": {"HSE06": 3.61, "HISS": 4.16, "TASK": 3.27, "r²SCAN": 2.93}, "against GaN": {"over the conduction edge": ["HSE06", "HISS", "TASK", "r²SCAN"]}, "in_HSE06": {"both_charges_can_be_the_lowest": false, "mass_weighted_distortion_angstrom_root_u": 6.9, "note": "The two charges differ in their bonds, so the distortion and any relaxation energy include that rebonding, which may have a barrier.", "from the edges of GaN, eV": {"over_valence": 3.61, "under_conduction": -0.4}, "from the edges of Al₀.₅Ga₀.₅N, eV": {"over_valence": 3.96, "under_conduction": 0.19}, "at the fixed atoms of charge 0": {"vertical_level_eV": -0.07, "relaxation_energy_eV": 3.69}, "eV in a cell of twice the area": 3.59}}, {"charges": "+1/−1", "eV": {"HSE06": 2.7, "HISS": 3.13, "TASK": 2.24, "r²SCAN": 2.1}, "against GaN": {"in the gap": ["HSE06", "HISS", "TASK", "r²SCAN"]}, "in_HSE06": {"both_charges_can_be_the_lowest": true, "mass_weighted_distortion_angstrom_root_u": 7.5, "note": "The two charges differ in their bonds, so the distortion and any relaxation energy include that rebonding, which may have a barrier.", "from the edges of GaN, eV": {"over_valence": 2.7, "under_conduction": 0.52}, "from the edges of Al₀.₅Ga₀.₅N, eV": {"over_valence": 3.04, "under_conduction": 1.11}, "eV in a cell of twice the area": 2.68}}, {"charges": "0/−1", "eV": {"HSE06": 1.78, "HISS": 2.1, "TASK": 1.21, "r²SCAN": 1.27}, "against GaN": {"in the gap": ["HSE06", "HISS", "TASK", "r²SCAN"]}, "in_HSE06": {"both_charges_can_be_the_lowest": false, "mass_weighted_distortion_angstrom_root_u": 1.8, "from the edges of GaN, eV": {"over_valence": 1.78, "under_conduction": 1.43}, "from the edges of Al₀.₅Ga₀.₅N, eV": {"over_valence": 2.12, "under_conduction": 2.03}, "at the fixed atoms of charge 0": {"vertical_level_eV": 2.99, "relaxation_energy_eV": 1.22}, "at the fixed atoms of charge −1": {"vertical_level_eV": 0.73, "relaxation_energy_eV": 1.04}, "eV in a cell of twice the area": 1.77}}], "U = E(q+1) + E(q−1) − 2E(q), in eV, by q": {"0": {"HSE06": -1.84, "HISS": -2.06, "TASK": -2.07, "r²SCAN": -1.66}}, "charge_states": [{"charge": "+1", "formation_energy_eV": {"HSE06": -0.66, "HISS": -1.1, "r²SCAN": -0.05}, "in_HSE06": {"net_spin_moment_mu_B": 0, "atoms": [{"atom": "H321", "bonds_angstrom": {"N9": 1.004, "Ga313": 1.938}, "bond_angles_degrees": [179.3], "iao_charge": 0.24}, {"atom": "N9", "bonds_angstrom": {"H321": 1.004, "Ga17": 1.953, "Ga21": 1.953, "Ga30": 1.954}, "bond_angles_degrees": [102.8, 102.9, 103.1, 114.8, 115.3, 115.3], "iao_charge": -0.79, "iao_charge_in_the_clean_stack": -0.86}, {"atom": "Ga313", "bonds_angstrom": {"N293": 1.897, "N289": 1.898, "N302": 1.903, "H321": 1.938, "N265": 2.263}, "iao_charge": 0.84, "iao_charge_in_the_clean_stack": 0.85}], "new_bonds_angstrom": {"N9–H321": 1.0, "N265–Ga313": 2.26, "Ga313–H321": 1.94}, "broken_bonds_angstrom": {"N9–Ga313": 2.94}, "largest_move_of_a_host_atom_angstrom": {"within 5 Å": 0.74, "beyond": 0.04}, "included_correction_for_periodic_images_eV": 0.08, "near_atoms_angstrom": {"H321": [-1.61, -0.93, 0.32], "Al309": [-0.02, 1.82, -0.87], "Al305": [1.57, -0.93, -0.87], "N5": [-0.03, 1.82, 1.03], "N1": [1.56, -0.94, 1.03], "N297": [1.53, 0.88, -1.45], "N9": [-1.61, -0.93, 1.32], "N289": [-1.58, 0.96, -1.57], "N293": [0.04, -1.85, -1.57], "Ga313": [-1.61, -0.93, -1.62], "Ga25": [1.56, 0.9, 1.69], "Ga17": [-1.61, 0.97, 1.77], "Ga21": [0.04, -1.88, 1.77], "Ga318": [3.17, 1.83, -0.88], "Ga317": [-3.21, 1.83, -0.88], "Ga319": [-0.02, -3.7, -0.88], "N14": [3.16, 1.82, 1.07], "N302": [-3.26, -1.88, -1.5], "Ga30": [-3.27, -1.89, 1.75], "N265": [-1.59, -0.92, -3.88]}}, "change of HSE06's formation energy in a cell of twice the area, eV": 0.02, "higher_forms_without_the_electronic_search": {"HSE06": [{"eV_higher": 0.1, "net_spin_moment_mu_B": 0, "new_bonds_angstrom": {"N1–H321": 1.01, "N257–Al305": 2.13}, "broken_bonds_angstrom": {"N1–Al305": 3.04}}], "r²SCAN": [{"eV_higher": 0.13, "net_spin_moment_mu_B": 0, "new_bonds_angstrom": {"N1–H321": 1.01, "N257–Al305": 2.14}, "broken_bonds_angstrom": {"N1–Al305": 3.03}}, {"eV_higher": 0.2, "net_spin_moment_mu_B": 0, "new_bonds_angstrom": {"N9–H321": 1.03}}, {"eV_higher": 0.23, "net_spin_moment_mu_B": 0, "new_bonds_angstrom": {"N289–H321": 1.02, "Ga313–H321": 1.87}, "broken_bonds_angstrom": {"N289–Ga313": 2.63}}]}}, {"charge": "0", "formation_energy_eV": {"HSE06": 2.95, "HISS": 3.07, "r²SCAN": 2.87}, "in_HSE06": {"net_spin_moment_mu_B": 1, "atoms": [{"atom": "H321", "bonds_angstrom": {}, "iao_charge": 0.04}], "largest_move_of_a_host_atom_angstrom": {"within 5 Å": 0.04, "beyond": 0.01}, "hirshfeld_spins": {"H321": 0.35, "N1": 0.06, "N5": 0.06, "N297": 0.06}, "hyperfine_couplings_MHz": [{"atom": "H321", "isotope": "H-1", "isotropic": 1179.8, "principal_values": [1177.4, 1180.9, 1181.2]}, {"atom": "N1", "isotope": "N-14", "isotropic": 14.5, "principal_values": [11.2, 11.2, 21.1]}, {"atom": "N5", "isotope": "N-14", "isotropic": 14.5, "principal_values": [11.2, 11.2, 21.1]}, {"atom": "Al309", "isotope": "Al-27", "isotropic": -16.2, "principal_values": [-17.9, -17.7, -13.1]}], "localised_orbitals": [{"eV": 0.13, "spin": "up", "filling": 1.0, "share_on_the_near_atoms": 0.75, "largest_shares": {"H321": 0.32, "N1": 0.08, "N5": 0.08, "N297": 0.07}}, {"eV": 2.79, "spin": "down", "filling": 0.0, "share_on_the_near_atoms": 0.81, "largest_shares": {"H321": 0.45}}], "included_correction_for_periodic_images_eV": 0.0, "near_atoms_angstrom": {"H321": [0.0, 0.0, 0.0], "Al309": [-0.03, 1.8, -0.87], "Al305": [1.55, -0.93, -0.87], "Ga313": [-1.61, -0.93, -0.89], "N5": [-0.03, 1.84, 1.05], "N1": [1.58, -0.94, 1.05], "N9": [-1.63, -0.94, 1.09], "N297": [1.56, 0.9, -1.47], "N289": [-1.6, 0.93, -1.53], "N293": [0.01, -1.86, -1.53], "Ga25": [1.57, 0.91, 1.7], "Ga17": [-1.62, 0.91, 1.7], "Ga21": [-0.02, -1.86, 1.7], "Ga318": [3.17, 1.83, -0.88], "Ga317": [-3.21, 1.83, -0.88], "Ga319": [-0.02, -3.7, -0.88], "N14": [3.16, 1.82, 1.07]}}, "change of HSE06's formation energy in a cell of twice the area, eV": 0.0}, {"charge": "−1", "formation_energy_eV": {"HSE06": 4.73, "HISS": 5.17, "r²SCAN": 4.14}, "in_HSE06": {"net_spin_moment_mu_B": 0, "atoms": [{"atom": "H321", "bonds_angstrom": {"Al305": 1.771, "Al309": 1.772, "Ga313": 1.868}, "bond_angles_degrees": [108.2, 108.3, 110.0], "iao_charge": -0.29}], "new_bonds_angstrom": {"Al305–H321": 1.77, "Al309–H321": 1.77, "Ga313–H321": 1.87}, "largest_move_of_a_host_atom_angstrom": {"within 5 Å": 0.17, "beyond": 0.04}, "localised_orbitals": [{"eV": 1.09, "spin": "both", "filling": 1.0, "share_on_the_near_atoms": 0.82, "largest_shares": {"H321": 0.36, "N297": 0.09, "N293": 0.07, "N289": 0.07}}], "included_correction_for_periodic_images_eV": 0.1, "near_atoms_angstrom": {"H321": [0.0, 0.0, -0.21], "Al309": [-0.02, 1.66, -0.82], "Al305": [1.43, -0.85, -0.82], "Ga313": [-1.52, -0.88, -0.85], "N5": [-0.03, 1.87, 1.1], "N1": [1.6, -0.96, 1.1], "N9": [-1.65, -0.95, 1.13], "N297": [1.62, 0.93, -1.52], "Ga25": [1.56, 0.9, 1.69], "N289": [-1.65, 0.95, -1.57], "N293": [0.0, -1.92, -1.56], "Ga17": [-1.6, 0.9, 1.7], "Ga21": [-0.02, -1.84, 1.7], "Ga318": [3.19, 1.84, -0.89], "N14": [3.16, 1.82, 1.07], "Ga317": [-3.22, 1.83, -0.89], "Ga319": [-0.02, -3.71, -0.89]}}, "change of HSE06's formation energy in a cell of twice the area, eV": 0.0, "higher_forms_without_the_electronic_search": {"HSE06": [{"eV_higher": 0.08, "net_spin_moment_mu_B": 0, "new_bonds_angstrom": {"Al312–H321": 1.76, "Ga313–H321": 1.84, "Ga319–H321": 1.84}}], "r²SCAN": [{"eV_higher": 0.06, "net_spin_moment_mu_B": 0, "new_bonds_angstrom": {"Al312–H321": 1.76, "Ga313–H321": 1.83, "Ga319–H321": 1.83}}, {"eV_higher": 0.21, "net_spin_moment_mu_B": 0, "new_bonds_angstrom": {"Ga17–H321": 1.83, "Ga21–H321": 1.83, "Ga25–H321": 1.81}}]}}], "agreement_of_the_functionals": {"formation_energies_of_one_sign": "3 of 3"}, "run_times": ["r²SCAN relaxation in our DFT code, 21 runs (320 to 321 atoms): 85 to 630 s each on 16 vCPUs (AMD EPYC, Intel Xeon).", "search of the defect's forms with the learned potential PET-MAD, 2 runs (321 atoms): 410 to 487 s each on 16 vCPUs (AMD EPYC).", "r²SCAN single point with a search for lower states in our DFT code, 4 runs (320 to 321 atoms): 108 to 263 s each on 32 vCPUs (AMD EPYC, AMD EPYC 9755).", "r²SCAN rough single points on the proposed forms in our DFT code, 8 runs (321 atoms): 152 to 326 s each on 16 vCPUs (AMD EPYC, Intel Xeon).", "r²SCAN relaxation in our DFT code, 7 runs (321 atoms): 100 to 202 s each on 32 vCPUs (AMD EPYC, Intel Xeon).", "relaxations with a learned potential, and not DFT, 6 runs (321 atoms): 9 to 17 s each on one shared H100.", "HSE06 relaxation in our DFT code, 6 runs (320 to 321 atoms): 239 to 718 s each on 32 vCPUs (AMD EPYC, AMD EPYC 9755, Intel Xeon).", "HSE06 single point with a search for lower states in our DFT code (320 atoms): 49 s on one H200.", "HSE06 single point with a search for lower states in our DFT code, 6 runs (321 atoms): 49 to 57 s each on one H100.", "HISS single point with a search for lower states in our DFT code, 3 runs (321 atoms): 63 to 72 s each on one H100.", "HISS single point with a search for lower states in our DFT code (320 atoms): 75 s on one H200.", "TASK single point with a search for lower states in our DFT code, 3 runs (321 atoms): 15 to 25 s each on one H100.", "TASK single point with a search for lower states in our DFT code (320 atoms): 121 s on 32 vCPUs (AMD EPYC).", "r²SCAN relaxation in our DFT code (320 atoms): 12 s on one H100.", "HSE06 relaxation in our DFT code (640 atoms): 41 s on one H200.", "HSE06 relaxation in our DFT code, 3 runs (641 atoms): 50 to 78 s each on one H100."]}